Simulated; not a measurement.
{"formula": "GaN", "space_group": "F-43m", "property": "relaxed structure and ground state", "method": {"name": "BEEF-vdW", "program": "VASP 6.6.1", "in_general": "The crystal is relaxed with density functional theory in VASP, a plane-wave PAW code, using BEEF-vdW, a nonlocal van der Waals functional that was trained on molecules, solids and surfaces, with spin. DFT starts from a learned potential's guess (PET-MAD or PET-OMat) where that lies near the starting structure, and from the starting structure too where the guess goes far. A few collinear magnetic orders are tried wherever a moment survives, and the relaxation keeps the starting symmetry unless such an order lowers it. All this is at 0 K, for perfectly ordered crystals, without zero-point energy, spin–orbit coupling or a Hubbard U. VASP gives the energies, forces and stresses, and our own optimiser moves the atoms and the cell, with the stress corrected for the finite cutoff."}, "values": {"volume_Å3_per_atom": 11.9, "density_g_per_cm3": 5.84, "formation_energy_eV_per_atom": -0.392, "band_gap_eV": 1.55, "least_direct_gap_eV": 1.55, "magnetic_order": "none"}, "structure": {"cell": {"a": 4.565}, "sites": [["Ga", "4a", 0, 0, 0], ["N", "4c", 0.25, 0.25, 0.25]], "relaxed_in": "BEEF-vdW", "starting_structure": "a calculated one from the Open Quantum Materials Database", "before_relaxation": {"space_group": "F-43m", "cell": {"a": 4.516}, "sites": [["Ga", "4a", 0, 0, 0], ["N", "4c", 0.25, 0.25, 0.25]]}}, "notes_on_the_results": {"notes": ["Relaxed GaN: space group F-43m, 2 atoms in the primitive cell, 11.90 Å³ per atom, 5.84 g/cm³", "Neighbours: Ga has 4 N at 1.98 Å [GaN₄ tetrahedron]. N has 4 Ga at 1.98 Å. The shortest Ga–Ga distance is 3.23 Å.", "Formation energy: −0.392 eV per atom, from α-Ga (space group Cmce) and N₂ molecules.", "Magnetism: no moments survive from a start with parallel spins.", "Band gap (BEEF-vdW): 1.55 eV, direct, at Γ."]}, "run_times": {"this_calculation": ["VASP, BEEF-vdW single point, 2 runs (2 atoms): 9 s (6×6×6 k-mesh, spin-polarised, light settings) and 15 s (9×9×9 k-mesh) on 16 vCPUs.", "The learned potential PET-OMat, finite-difference Hessian to precondition DFT's relaxation (2 atoms): 7 s on 4 vCPUs (AMD EPYC).", "VASP, BEEF-vdW relaxation (2 atoms, 6×6×6 k-mesh, 3 steps): 15 s on 16 vCPUs (Intel Xeon).", "VASP, BEEF-vdW single point with band energies (2 atoms, 7×7×7 k-mesh, bands at 98 k-points): 13 s on 16 vCPUs (Intel Xeon).", "Together these used 14 vCPU-minutes."]}}